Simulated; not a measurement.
{"formula": "C5H4O2N4", "space_group": "P-1", "property": "Bader charges", "method": {"name": "r²SCAN+rVV10, with Bader's analysis of the density", "program": "our DFT code", "known_error": "In our tests on over 100 crystals, our DFT code's and VASP's mean charges of an element differed by 0.01 e in the median, and by about 0.3 e at most, in perchlorates, where our DFT code's match a calculation with all the electrons."}, "notes": ["Sites are numbered by element in the order of the structure's list, and are given only where an element's atoms differ by 0.05 e or more.", "A Bader charge is not an oxidation state: in a salt it's usually smaller, and in an alloy it also counts how the atoms share the space.", "Our own script averages the atoms' charges, and gives any maximum of the density on a bond between two like atoms of a non-metal or metalloid to those atoms.", "The remaining notes are on the crystal's structure and ground state.", "In a crystal of molecules, the gap in r²SCAN+rVV10 was typically 35 to 45% narrower than by G₀W₀ in our tests."], "caution": "The crystal's structure or ground state is in some doubt; see the notes after the results.", "structure": {"cell": {"a": 6.669, "b": 6.678, "c": 7.33, "alpha": 98.42, "beta": 111.73, "gamma": 108.68}, "sites": [["C", "2i", 0.0543, 0.2546, 0.0174], ["C", "2i", 0.0664, 0.2453, 0.8349], ["C", "2i", 0.1531, 0.302, 0.3734], ["C", "2i", 0.251, 0.7614, 0.8685], ["C", "2i", 0.2926, 0.7972, 0.2278], ["H", "2i", 0.1311, 0.7447, 0.5607], ["H", "2i", 0.2149, 0.2645, 0.8026], ["H", "2i", 0.3841, 0.3262, 0.2476], ["H", "2i", 0.4736, 0.8159, 0.2991], ["O", "2i", 0.2948, 0.345, 0.5523], ["O", "2i", 0.4474, 0.772, 0.9038], ["N", "2i", 0.0829, 0.7372, 0.6799], ["N", "2i", 0.1517, 0.7857, 0.3151], ["N", "2i", 0.1736, 0.7724, 0.0213], ["N", "2i", 0.2118, 0.2901, 0.2149]], "relaxed_in": "r²SCAN+rVV10", "starting_structure": "a measured one from the Crystallography Open Database"}, "values": {"mean_charges_e": {"C": 1.27, "H": 0.35, "O": -1.24, "N": -1.32}, "charges_of_unlike_sites_e": {"C1": 0.83, "C2": 0.47, "C3": 2.01, "C4": 2.02, "C5": 1.04, "H1": 0.53, "H2": 0.16, "H3": 0.53, "H4": 0.18, "N1": -1.31, "N2": -1.27, "N3": -1.35, "N4": -1.36}, "mean_basin_volumes_Å3": {"C": 6.7, "H": 3.9, "O": 17.3, "N": 13.2}}, "ground_state": {"method": "r²SCAN+rVV10", "program": "our DFT code", "energy_above_hull_meV_per_atom": 135, "magnetic_order": "none"}, "notes_on_the_results": {"notes": ["The remaining notes are on the crystal's structure and ground state.", "Learned potentials relaxed some other structures of this formula and put them higher, and DFT didn't calculate them, so one may still be lower."]}, "run_times": {"this_property": ["Our DFT code, r²SCAN+rVV10 single point with Bader charges (30 atoms, 150 k-points): 39 s on 16 vCPUs (Intel Xeon)."]}}